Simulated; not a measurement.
{"formula": "HfNbSn4", "space_group": "I4/mcm", "property": "orbital make-up of the electronic states", "method": {"name": "r²SCAN, with Löwdin's projections of the states", "program": "our DFT code", "known_error": "In our tests on 61 crystals, our DFT code and VASP agreed within 0.05 eV on a centre and 1 point on a share nine times in ten, but another choice of orbitals often changes a share by 10 to 60% of itself, and typically moves a centre by 0.1 eV, or by 0.3 for an early metal's d and 0.7 for a metal's p."}, "notes": ["Our DFT code projects the states on free atoms' orbitals, made orthogonal by Löwdin's method, and our own script averages over energy, so counts and shares are approximate.", "A shell's centre is the mean energy of the middle 80% of its filled states, over all its element's atoms, and its marks are the means around their 10% and 90% points. Its count includes its share of the bonds, so a formally empty shell has one too.", "Energies are from the Fermi level, and states are counted down to −17 eV. A shell may have gaps between its marks, so its centre is a mean and needn't be a level. Weight in a distant band can pull a mark far out, and the centre too.", "Densities of states are of both spins, and are converged to about 5%, except beside narrow peaks and in dips. Those at the Fermi level are averaged over about 0.1 eV, so beside a steep edge they take in its tail.", "The rest of the states lies in shells that aren't named, such as most elements' outer s, or in no orbital, as between the atoms. Most metals' empty p shells aren't projected on, so their neighbours' counts and shares take in part of that weight.", "These states are calculated without spin–orbit coupling, which would split Hf 5d and Sn 5p.", "The remaining notes are on the crystal's structure and ground state.", "r²SCAN puts grey tin, the reference for Sn, about 0.1 eV per atom too far below white tin, the metal (against the real difference in Mehl et al., arXiv:2010.07168). So a metal's formation energy can be about 0.1 eV too high for each Sn atom, as our fit to measured intermetallics also finds, with a wide scatter. That changes its energy above the hull only where elemental Sn is a competing phase."], "structure": {"cell": {"a": 7.021, "c": 11.517}, "sites": [["Hf", "4c", 0, 0, 0], ["Nb", "4a", 0, 0, 0.25], ["Sn", "16l", 0.155, 0.655, 0.1359]], "relaxed_in": "r²SCAN", "starting_structure": "a calculated one from the Alexandria database"}, "values": {"filled_shells": {"Hf 5d": {"electrons_per_atom": 2.9, "centre_eV": -2.1, "lower_mark_eV": -6.2, "upper_mark_eV": -0.4}, "Nb 4d": {"electrons_per_atom": 4.5, "centre_eV": -1.69, "lower_mark_eV": -5.1, "upper_mark_eV": -0.3}, "Sn 5s": {"electrons_per_atom": 1.4, "centre_eV": -7.04, "lower_mark_eV": -9.6, "upper_mark_eV": -2.9}, "Sn 5p": {"electrons_per_atom": 2.6, "centre_eV": -2.66, "lower_mark_eV": -7.2, "upper_mark_eV": -0.6}}, "states_at_the_fermi_level_per_eV_per_atom": 0.59, "mean_states_per_eV_per_atom_in_ranges_from_the_fermi_level": {"−1.5 to 0 eV": 0.85, "−0.3 to 0 eV": 0.58, "0 to 0.3 eV": 0.44, "0 to 1.5 eV": 0.44}, "shares_at_the_fermi_level_percent": {"Sn 5p": 39, "Nb 4d": 33, "Hf 5d": 19, "Sn 5s": 5, "the rest": 4}, "states_at_the_fermi_level_per_eV_per_atom_of_its_element": {"Hf 5d": 0.68, "Nb 4d": 1.16, "Sn 5s": 0.041, "Sn 5p": 0.34}}, "ground_state": {"method": "r²SCAN", "program": "our DFT code", "energy_above_hull_meV_per_atom": 61, "magnetic_order": "none"}, "notes_on_the_results": {"notes": ["Within 1.5 eV of the Fermi level the density of states, per eV and atom and averaged over about 0.1 eV, is highest (1.06) at −0.90 eV. It stays above half of that from −1.88 to +0.08 eV, which reaches beyond those 1.5 eV. Within 1.5 eV of the Fermi level it is lowest (0.21) at +0.50 eV."]}, "run_times": {"this_property": ["Our DFT code, r²SCAN single point with density of states (12 atoms, 6×6×6 k-mesh, 12×12×12 k-mesh for the density of states): 28 s on 16 vCPUs (AMD EPYC)."]}}